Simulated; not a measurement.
{"formula": "Ti3In2Al", "space_group": "P4/mmm", "property": "Bader charges", "method": {"name": "r²SCAN, with Bader's analysis of the density", "program": "our DFT code", "known_error": "In our tests on over 100 crystals, our DFT code's and VASP's mean charges of an element differed by 0.01 e in the median, and by about 0.3 e at most, in perchlorates, where our DFT code's match a calculation with all the electrons."}, "notes": ["Sites are numbered by element in the order of the structure's list, and are given only where an element's atoms differ by 0.05 e or more.", "A Bader charge is not an oxidation state: in a salt it's usually smaller, and in an alloy it also counts how the atoms share the space.", "Our own script averages the atoms' charges, and gives any maximum of the density on a bond between two like atoms of a non-metal or metalloid to those atoms.", "Electrons between the atoms, as in an electride, count as an atom's unless the density has a maximum there.", "The remaining notes are on the crystal's structure and ground state.", "r²SCAN can give a metal moments that are too large, or that the real one lacks, and can choose the wrong order."], "caution": "The crystal's structure or ground state is in some doubt; see the notes after the results.", "structure": {"cell": {"a": 2.932, "c": 12.635}, "sites": [["Ti", "1a", 0, 0, 0], ["Ti", "2g", 0, 0, 0.3502], ["In", "2h", 0.5, 0.5, 0.1747], ["Al", "1d", 0.5, 0.5, 0.5]], "relaxed_in": "r²SCAN", "starting_structure": "a calculated one from the Alexandria database"}, "values": {"mean_charges_e": {"Ti": 0.82, "In": -0.84, "Al": -0.78}, "charges_of_unlike_sites_e": {"Ti1": 0.9, "Ti2": 0.78}, "mean_basin_volumes_Å3": {"Ti": 13.7, "In": 24.0, "Al": 19.5}}, "ground_state": {"method": "r²SCAN", "program": "our DFT code", "energy_above_hull_meV_per_atom": 3, "magnetic_order": "antiferromagnetic", "kind_of_order_is_decided_in_this_method": false}, "notes_on_the_results": {"notes": ["The remaining notes are on the crystal's structure and ground state.", "The magnetic order is undecided, since the lowest states are too close to rank with confidence."]}, "run_times": {"this_property": ["Our DFT code, r²SCAN single point with Bader charges (12 atoms, 484 k-points, spin-polarised): 3.5 min on 16 vCPUs (AMD EPYC)."]}}